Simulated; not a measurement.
{"formula": "MgZn3O4", "space_group": "Cm", "property": "point defect", "of": {"defect": "interstitial O"}, "method": {"name": "r²SCAN supercell at one k-point, searched from several starting structures in PBEsol, corrected for its size, and set against HSE06's band edges", "program": "VASP 6.6.1, with our DFT code for the band edges and the permittivity, and pydefect 0.10.1 for the correction", "known_error": "This sort of defect wasn't checked systematically, but donors' levels deeper than 0.1 eV were 0.4 eV from measured ones on average, and anion vacancies' 0.6 eV; formation energies were 0.5 eV off for Schottky and Frenkel pairs, nearly all in halides, and a like calculation of neutral oxygen vacancies was 0.8 eV off."}, "notes": ["O₂ is taken as no richer than at 1000 K and 1 bar, and all else is at 0 K.", "Only its likeliest places were calculated, so a lower one may have been missed. Only the nearest neighbours are listed, so longer bonds may be left out. HSE06 often makes so wide a gap too narrow, by a few tenths of an eV or, in the widest, by over 2 eV, so levels may lie further from one edge or both than is given, and one just inside the true gap may be missed. The edges' error also passes into the formation energies of charged states, and of those with a shallow or localised carrier.", "The remaining notes are on the crystal's structure and ground state.", "The gap of an oxide of Zn, Cd, In or tetravalent Sn in r²SCAN is often half the real one."], "structure": {"cell": {"a": 11.784, "b": 3.25, "c": 5.609, "beta": 118.43}, "sites": [["Mg", "2a", 0, 0, 0], ["Zn", "2a", 0.2474, 0, 0.9094], ["Zn", "2a", 0.4985, 0, 0.495], ["Zn", "2a", 0.7481, 0, 0.4147], ["O", "2a", 0.0565, 0, 0.7219], ["O", "2a", 0.3064, 0, 0.3042], ["O", "2a", 0.5571, 0, 0.2204], ["O", "2a", 0.8096, 0, 0.8084]], "relaxed_in": "r²SCAN", "starting_structure": "a calculated one from the Materials Project"}, "values": {"host_band_gap_eV": 3.08, "stable_charges": [0, -2], "further_charges_may_be_stable": true, "transition_levels": [{"charges": "0/-2", "above_valence_band_eV": 2.53, "below_conduction_band_eV": 0.54}], "formation_energy_with_fermi_level_at_valence_band_top_eV": {"0": 2.65, "-2": 7.71}, "formation_energy_with_fermi_level_in_mid_gap_eV": 2.65, "growth_for_these_energies": {"favours_the_defect": "most", "chemical_potentials_from_elements_at_0_K_eV": {"O": -1.1}, "in_equilibrium_with": ["the phases into which the crystal would decompose, in its place", "O₂ gas at 1000 K and 1 bar"]}, "opposite_growth": {"chemical_potentials_from_elements_at_0_K_eV": {"O": -3.27}, "in_equilibrium_with": ["the phases into which the crystal would decompose, in its place", "elemental Zn", "solid MgO from the Materials Project"], "adds_to_formation_energy_eV": 2.17}}, "ground_state": {"method": "r²SCAN", "program": "our DFT code", "energy_above_hull_meV_per_atom": 25, "magnetic_order": "none"}, "notes_on_the_results": {"notes": ["Charges from 0 to −2 were calculated, in a supercell of 72 atoms whose images lie 9.8 Å apart. There, at one mean-value k-point, away from Γ, VASP relaxed a range of defect structures with PBEsol, and then, with r²SCAN, the best at each charge that the defect held. A relaxation stops, often at its first step in the second functional, once it is predicted to gain under 4 meV more in the first or 8 meV in the second, and that gain is counted. One that runs out of steps may have up to 50 meV left. The size correction (after Kumagai and Oba) uses a static permittivity of 7.6 to 8.6 by axis.", "Aligned by the mean electrostatic potential, HSE06's valence-band top lies 0.92 eV below r²SCAN's, and its conduction-band bottom 0.34 eV above r²SCAN's, whose gap is 1.81 eV with the supercell's settings. Unless it is said below, a deep level stays put while those edges move, so its depth changes by that edge's shift.", "The level (0/−2) takes more than one electron at once (negative U), and there the charge −1 lies 0.13 eV higher with its hole self-trapped (and its self-interaction taken out).", "At a charge of −2, it has 3 Zn at 1.88 to 2.15 Å and 2 Mg at 2.07 Å, and one O atom has moved 0.9 Å away from it. At a charge of 0, it has 1 O at 1.53 Å, and one O atom has moved 0.8 Å away from it.", "These energies put the crystal 25 meV per atom above its competing phases of other formulas, which is within the functional's error, so it is taken as level with them, which narrows the chemical potentials' range or fixes them. From its element at 0 K, whatever else that would form, it costs 1.10 eV less.", "The following capture's numbers are only for information, and aren't settled, since one of its two states is never stable. At a charge of −1 the defect can capture an electron from the conduction-band bottom, which frees 0.67 eV. The atoms then move, and give 1.13 eV to phonons, which is more than that, so it gives off no light. Of that relaxation, 0.25 eV is the correction for the cell's size, mostly for the ions' polarisation beyond it. The motion and its forces are only those within the cell. By the forces that set off that motion, the phonons' mean energy is 58 meV, and so the Huang–Rhys factor is 20. The two states' parabolas cross 0.05 eV up, which is the classical barrier to capture without light. Any error in HSE06's gap passes into these energies. This capture is at the level (−1/−2), 2.40 eV above the valence-band top and 0.67 eV below the conduction-band bottom. That isn't among the levels above, since the state at a charge of −1 misses being stable by 0.13 eV where it comes nearest. In that state the hole traps itself. It is shared by two O, which close from 2.57 to 2.26 Å and hold 39% of its orbital each. Stiff modes rule the phonons' mean energy, so the Huang–Rhys factor is a lower bound.", "No run was made at a positive charge, since the search stops where PBEsol shows no level of the defect's own for more holes, so such a state isn't ruled out. Its structures include those of a second search, for the crystal's doping limits, which chooses its own starting structures and charges. The best structure at a charge of −2 came from the search for a trapped hole, one of whose distortions stays when the hole is taken out. That search was then made again. Each of those new best structures, as PBEsol had it, was also relaxed at the charges beside its own, which gave a new or lower structure at a charge of −1. Such a structure was kept in place of the first search's only if r²SCAN put it over 0.05 eV lower, both with and without the size correction and the band edges' moves. As a check, the structure that traps the hole was relaxed in r²SCAN without it, at a charge of −2. It ended level with the state that is counted.", "With the Fermi level at the valence-band top, the formation energy is 5.31 eV at a charge of −1. By these runs that charge is never stable."]}, "run_times": {"this_property": ["Our DFT code, r²SCAN single point (8 atoms, 96 k-points): 5 s on 4 vCPUs (AMD EPYC 9R45).", "Our DFT code, HSE06 single point with band energies (8 atoms, 108 k-points, bands at 1 k-point): 26 s on 16 vCPUs (AMD EPYC).", "Our DFT code, r²SCAN single point with band energies (8 atoms, 225 k-points, bands at 4 k-points): 7 s on 4 vCPUs (Intel Xeon 6975P-C).", "Our DFT code, r²SCAN DFPT Γ-point phonons, permittivity and Born charges with their ground state (8 atoms, 160 k-points, further k-points of its own for the field's response): 1.8 min on 4 vCPUs (AMD EPYC 9R45).", "pydefect, finite-size charge corrections, 22 runs: 1 to 5 s each on 4 vCPUs, summing to 67 s.", "Its runs, timed or not, include those on the perfect crystal, and any on an element, but not those behind its hull of competing phases."]}}